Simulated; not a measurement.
{"formula": "CoPdO2", "space_group": "R-3m", "property": "electron–phonon coupling and superconductivity", "method": {"name": "Harmonic phonons and their coupling to the electrons by linear response in r²SCAN, without spin–orbit coupling, and then the isotropic Eliashberg equations, with an assumed μ* of 0.13, the conventional value (arXiv:cond-mat/9604124), which we take at the phonons' root mean square energy", "program": "dft", "known_error": "In our tests on 39 superconductors it gave 0.3 to 5.5 times the measured transition temperature, and typically 1.3 times, on 20 its λ was typically 1.5 times the value inferred from experiment, and a few metals that hardly superconduct, or don't, got transitions of up to 12 K."}, "notes": ["The mesh of phonons stands for a supercell 11 Å wide. The electrons' smearing of 0.4 eV, with which the phonons were calculated, can hide a weak charge-density wave.", "A transition temperature of zero means that none was found down to 0.1 K."], "values": {"electron_phonon_coupling_lambda": 0.06, "lambda_by_the_element_that_moves": {"Co": 0.0, "Pd": 0.05, "O": 0.01}, "three_lowest_branches_share_of_lambda_percent": 89, "most_strongly_coupled_share_of_the_zone_that_gives_half_of_lambda_percent": 18, "superconducting_temperature_K": 0.0, "superconducting_temperature_at_other_mu_star_K": {"0.10": 0, "0.16": 0}, "superconducting_temperature_anisotropic_K": 0.0, "sommerfeld_coefficient_with_phonon_enhancement_mJ_per_K2_per_mol_of_formula_units": 1.2, "states_of_both_spins_at_fermi_level_per_eV_per_atom": 0.12, "plasma_energy_eV": 3.8, "root_mean_square_fermi_speed_1e6_m_per_s": 0.67, "coupling_weighted_logarithmic_mean_phonon_energy_meV": 21, "coupling_weighted_root_mean_square_phonon_energy_meV": 29, "lambda_times_mean_square_phonon_energy_meV2": 52, "phonon_energy_below_which_half_of_lambda_lies_meV": 18, "highest_phonon_energy_meV": 90}, "measured": ["The measured resistivity is 1070 μΩ cm, along c, at 300 K, on a single crystal (quoted by Mackenzie, arXiv:1612.04948, 2016).", "The measured resistivity is 3.05 μΩ cm, in the basal plane, at room temperature, by multi-contact electrical measurement, on single crystals (Nandi et al., arXiv:1804.01896, 2018).", "The measured Sommerfeld coefficient is 1.28 mJ/K² per mole of formula units (quoted by Takatsu et al., arXiv:0903.5206, 2009).", "A measured resistivity includes scattering by defects, and in a magnet by spins.", "A measured coefficient includes the enhancement of the electrons' mass by phonons and by spin fluctuations.", "Measured: Sommerfeld coefficient 0.32 mJ/(K² mol of atoms).", "Measured: plasma energy 0.285 eV (single crystal, along c, 295 K, polarized reflectance).", "Measured: plasma energy 0.285 eV (along c, at room temperature, from a fit to reflectance spectra, on a single crystal).", "Measured: plasma energy 4.13 eV (in the basal plane, Drude-Lorentz fit to infrared conductivity)."], "structure": {"cell": {"a": 2.825, "c": 17.749}, "sites": [["Co", "3a", 0, 0, 0], ["Pd", "3b", 0, 0, 0.5], ["O", "6c", 0, 0, 0.3874]], "relaxed_in": "r²SCAN", "starting_structure": "a calculated one from the Materials Project"}, "ground_state": {"method": "r²SCAN", "program": "dft", "energy_above_hull_meV_per_atom": 0, "magnetic_order": "none"}, "notes_on_the_results": {"notes": ["With an eighth of the points on the mesh for the Fermi surface, λ comes out 10% lower. That is usually mostly the coarser mesh's own error, and no error bar. The full mesh's density of states is within 3% of the converged one. The phonons' own mesh wasn't refined."]}, "run_times": {"this_property": ["r²SCAN single point (4 atoms, 256 k-points): 2 s on 4 vCPUs (AMD EPYC).", "r²SCAN relaxation (4 atoms, 1,323 k-points, 4 steps): 11 s on 4 vCPUs (AMD EPYC).", "r²SCAN relaxation (4 atoms, 5,776 k-points, 3 steps): 23 s on 16 vCPUs (AMD EPYC).", "r²SCAN DFPT electron–phonon coupling with its ground state, Boltzmann resistivity and Eliashberg equations (4 atoms, 864 k-points, 32-point q-mesh, 16,384-point fine k- and q-mesh): 95 min on 16 vCPUs (AMD EPYC).", "Together these used 26 vCPU-hours."]}}